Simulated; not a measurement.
{"formula": "Y2AuAl", "space_group": "P4/mmm", "property": "electric field gradients and quadrupole couplings", "method": {"name": "r²SCAN", "program": "dft", "known_error": "In our tests on 74 crystals, 83 quadrupole couplings of various elements lay typically 10% from the measured ones, and within 25% four times in five, though small ones can be far off."}, "notes": ["Spin–orbit coupling is left out, which can move the gradients at and beside Au. In our tests it moved some heavy elements' by next to nothing, and Bi's in Bi₂Se₃ by over half."], "caution": "Some of these results are doubtful; see the notes after them.", "structure": {"cell": {"a": 3.549, "c": 7.45}, "sites": [["Y", "2g", 0, 0, 0.2426], ["Au", "1c", 0.5, 0.5, 0], ["Al", "1d", 0.5, 0.5, 0.5]], "relaxed_in": "r²SCAN", "starting_structure": "a calculated one from the Alexandria database"}, "values": {"sites": null}, "ground_state": {"method": "r²SCAN", "program": "dft", "energy_above_hull_meV_per_atom": 53, "magnetic_order": "none"}, "notes_on_the_results": {"notes": ["The gradients are for atoms at rest. Vzz is the tensor's principal value of largest size, in 10²¹ V/m², and η its asymmetry. C_Q is the size of eQVzz/h, for ¹⁹⁷Au, which has spin 3/2 and Q = +547 mb (Stone, IAEA, INDC(NDS)-0833, 2021). None is given as a value, since a gradient at Au didn't settle.", "The gradient at Au didn't settle, since its Vzz of about −0.05 changes by 0.13 on a coarser mesh of k-points.", "Vzz at other sites: Y −0.25, Al −1.51.", "At another element's site that isn't called unsure, a coarser mesh of k-points may change the gradient by up to a quarter, or by 0.04 × 10²¹ V/m² where it is small.", "The remaining notes are on the crystal's structure and ground state.", "Another structure of this formula, one from Alexandria in space group Amm2, lies 23 meV per atom below the crystal."]}, "run_times": {"this_property": ["r²SCAN single point with electric field gradients (4 atoms, 10,580 k-points, 800 eV cutoff): 42 s on 16 vCPUs (Intel Xeon).", "r²SCAN single point with electric field gradients (4 atoms, 4,096 k-points, 800 eV cutoff): 65 s on 4 vCPUs (Intel Xeon).", "Together these used 16 vCPU-minutes."]}}